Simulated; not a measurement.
{"what": "Decomposition of BH2OC(CH3)(CHC(CH3)(O)) in the gas", "formula": "BC5H9O2", "about": "The first step by which one uncharged molecule falls into two, in the gas, which competes with atomic layer deposition. Routes of several steps, chains of radicals, reactions between molecules and those on surfaces weren't searched, and any of them can be far faster. The molecule is a precursor, a co-reactant or a possible by-product of a cycle that deposits a conductor, and may never have been made. Formulas show which atoms are joined, and no multiple bonds.", "method": {"program": "The DFT code, in Gaussian basis sets, with all electrons and scalar relativity (X2C), but for the values that are marked as in plane waves.", "search": "The learned potential OrbMol-v2 searched each species' shapes, conformers and spins. It also ranked the breaking of every bond outside a ring, and the usual eliminations, in which an atom or group moves through a ring of up to six to another that then leaves. It sought the saddles of up to six with low products. DFT followed the loss of each ligand from a metal, and what the potential found likeliest of the rest. Retro-ene steps, those that break two bonds of a ring, and most within one alkyl group weren't searched.", "structures": "The lowest few forms of each low spin, and the saddles, were relaxed in PBE0-D3(BJ), which also gave the harmonic vibrations. That used x2c-TZVPPall on C and H, and the energies' basis on other atoms.", "energies": "Single points on those structures, each with a search for lower electronic states, in x2c-TZVPPall (quadruple zeta from K on) with added diffuse functions, and with no counterpoise correction. Open shells are unrestricted, and so is a singlet where that lowers it. Each species has the spin that is lowest in ωB97M-V, which is the main method, and a saddle has the molecule's. ωB97M(2) is a double hybrid, which can fail badly for a partly filled d shell.", "CCSD(T)": "On restricted Hartree–Fock orbitals, in x2c-TZVPPall, plus MP2's change on going to x2c-QZVPPall with added diffuse functions. Hf to Hg instead have cc-pwCVTZ-PP and cc-pwCVQZ-PP, with core potentials. The valence is correlated, with any shells just under it. It isn't extrapolated to a complete basis.", "plane_waves": "Four functionals that are used on metals' surfaces are shown for comparison, and enter no rate. They are PAW single points on the same structures and spins, with 10 Å or more between periodic images, and cutoffs centred on 510 or 570 eV. RPBE has no dispersion, and optB88-vdW is close kin to rev-vdW-DF2, so their agreement shows little.", "thermal_terms": "An ideal gas of rigid rotors with unscaled harmonic vibrations, in one conformer. The entropy of modes under about 100 cm⁻¹ is damped by Grimme's formula. All the methods share these terms, and the spin–orbit shift.", "charges_and_bond_orders": "Intrinsic charges come from the DFT code's own form of intrinsic atomic orbitals, and bond orders are Wiberg–Mayer indices in similar orbitals.", "rates": "A channel with a saddle has transition-state theory's rate, with no tunnelling. One without is a rough ceiling, as no path was calculated: the equilibrium constant, times the rate at which its products would rejoin at every collision of hard spheres 5 Å across. That ceiling and kT/h cap every channel. A barrier to rejoining, a change of spin or the need to line up can make the real rate lower by powers of ten. Each is then slowed to 100 Pa of N2 by Lindemann and Hinshelwood's formula, with strong collisions and harmonic states. They're forward rates alone, and an error of 10 kJ/mol changes one 8-fold at 300 °C. The shared entropies' error can be tenfold too, and isn't in the spread."}, "check_against_measurements": "On 36 measured main-group bond enthalpies (nearly all to H, halogens or alkyls, and none of them to Ga or In), ωB97M-V is off by a mean of 10 kJ/mol (3.1%), and passes the marks that were set beforehand. Those had too few cases like this molecule's fastest channel to check it. Against 5 measured rates of silanes' and aluminium alkyls' eliminations at high pressure, the rates were off by a mean factor of 18.1 in ωB97M-V, 19.8 in PBE0-D3(BJ) and 86.0 in r²SCAN-D4. As free-energy barriers, in ωB97M-V, 8 differences between them of over 0.2 eV (0.68 on average) were 29% off, and 100% had the right sign. So ωB97M-V missed our pass mark (tenfold, with differences under 50% off and 85% right in sign). No transition metal's rate was checked, nor the slowing at low pressure.", "searched": {"starts_of_the_molecule": 44, "channels_ranked_by_the_learned_potential": 15, "saddles_sought": 3, "saddles_that_it_found": 2}, "doubts": ["A molecule with a ring or a multiple bond often falls apart fastest by a shift of hydrogen, a retro-ene step or its ring's opening, which the total lacks.", "Some of these results are doubtful; see the notes after them."], "channels": [{"reaction": "BH2OC(CH3)(CHC(CH3)(O)) → BHOC(CH3)(CHC(CH3)(O)) + H", "how": "a covalent bond breaks", "products_less_the_molecule": {"enthalpy_at_298_K_kJ_per_mol": {"ωB97M-V": 245.2, "PBE0-D3(BJ)": 231.0, "r²SCAN-D4": 234.4, "ωB97M(2)": 250.8, "CCSD(T)": 241.4}, "agreement": "They agree on its sign, and span 20 kJ/mol, or 8% of ωB97M-V's.", "the_same_in_plane_waves": {"rev-vdW-DF2": 250.3, "r²SCAN+rVV10": 233.9, "optB88-vdW": 247.7, "RPBE": 230.5}, "PBE0-D3(BJ)_entropy_at_298_K_and_1_bar_J_per_mol_K": 107}, "ceiling_on_the_forward_rate_at_300_°C": {"log10_per_s_in_100_Pa_of_N2": {"ωB97M-V": -5.9, "PBE0-D3(BJ)": -4.6, "r²SCAN-D4": -4.9, "ωB97M(2)": -6.4, "CCSD(T)": -5.6}, "in_ωB97M-V": {"at_high_pressure": {"log10_per_s": -5.9, "Arrhenius_energy_kJ_per_mol": 249, "log10_of_the_prefactor_per_s": 16.8}, "log10_of_the_share_of_10_Pa_of_this_reactant_that_this_step_alone_would_split_at_equilibrium": -6.2}}}, {"reaction": "BH2OC(CH3)(CHC(CH3)(O)) → CH3C(O)CHCCH2 + BH2OH", "how": "an elimination", "products_less_the_molecule": {"enthalpy_at_298_K_kJ_per_mol": {"ωB97M-V": 203.4, "PBE0-D3(BJ)": 222.3, "r²SCAN-D4": 216.6, "ωB97M(2)": 206.9, "CCSD(T)": 194.7}, "agreement": "They agree on its sign, and span 28 kJ/mol, or 14% of ωB97M-V's.", "the_same_in_plane_waves": {"rev-vdW-DF2": 205.4, "r²SCAN+rVV10": 221.3, "optB88-vdW": 199.7, "RPBE": 159.0}, "PBE0-D3(BJ)_entropy_at_298_K_and_1_bar_J_per_mol_K": 196}, "saddle": "In 48 tries the learned potential found no saddle that joins these, which doesn't show that there is none. It has no rate."}], "these_channels_together": {"conditions": "10 Pa of the vapour in 100 Pa of N2. In ωB97M-V at 300 °C the fastest is BH2OC(CH3)(CHC(CH3)(O)) → BHOC(CH3)(CHC(CH3)(O)) + H, which has only a ceiling. It's for single molecules, with no oligomer counted.", "fastest_of_them_at_300_°C": "the same in every method", "log10_of_the_ceiling_on_the_forward_rate_per_s": {"100 °C": {"ωB97M-V": -18.0, "PBE0-D3(BJ)": -16.0, "r²SCAN-D4": -16.5, "ωB97M(2)": -18.8, "CCSD(T)": -17.5}, "200 °C": {"ωB97M-V": -10.7, "PBE0-D3(BJ)": -9.1, "r²SCAN-D4": -9.5, "ωB97M(2)": -11.3, "CCSD(T)": -10.3}, "300 °C": {"ωB97M-V": -5.9, "PBE0-D3(BJ)": -4.6, "r²SCAN-D4": -4.9, "ωB97M(2)": -6.4, "CCSD(T)": -5.6}, "400 °C": {"ωB97M-V": -2.5, "PBE0-D3(BJ)": -1.4, "r²SCAN-D4": -1.7, "ωB97M(2)": -3.0, "CCSD(T)": -2.2}}, "spread_across_methods_in_powers_of_ten": {"100 °C": 2.8, "200 °C": 2.2, "300 °C": 1.8, "400 °C": 1.5}, "°C_at_which_the_ceiling_on_the_forward_rate_reaches_0.01_per_s": {"ωB97M-V": 420, "PBE0-D3(BJ)": 380, "r²SCAN-D4": 390, "ωB97M(2)": 435, "CCSD(T)": 410}, "°C_at_which_BH2OC(CH3)(CHC(CH3)(O)) → BHOC(CH3)(CHC(CH3)(O)) + H_alone_would_split_1%_of_10_Pa_of_its_reactant_at_equilibrium": {"ωB97M-V": 630, "PBE0-D3(BJ)": 580, "r²SCAN-D4": 595, "ωB97M(2)": 650, "CCSD(T)": 620}}, "species": [{"species": "BH2OC(CH3)(CHC(CH3)(O))", "spin_in_ωB97M-V": "singlet", "in_PBE0-D3(BJ)": {"bond_lengths_Å": {"B–H": [1.2, 1.21], "B–O": [1.53], "C–O": [1.27], "C–C": [1.39, 1.49], "C–H": [1.08, 1.09]}, "further_contact_that_closes_a_ring_Å": {"B–O": 1.53}, "dipole_moment_D": 5.04, "highest_filled_level_eV": -6.92, "orbital_gap_eV": 5.0, "zero_point_energy_kJ_per_mol": 359.2, "entropy_at_298_K_J_per_mol_K": 371, "atoms_Å": "B 0.000 0.000 0.000; H 0.727 0.969 -0.074; H -0.057 -0.704 -0.969; O 0.461 -0.835 1.191; C 0.192 -0.402 2.360; C 0.902 -1.073 3.480; H 0.581 -0.700 4.449; H 0.726 -2.149 3.422; H 1.976 -0.918 3.364; C -0.761 0.592 2.573; H -0.978 0.933 3.573; C -1.625 0.897 1.523; C -2.894 1.642 1.732; H -2.872 2.556 1.134; H -3.728 1.040 1.367; H -3.053 1.894 2.778; O -1.403 0.499 0.333"}}, {"species": "BHOC(CH3)(CHC(CH3)(O))", "spin_in_ωB97M-V": "doublet", "in_PBE0-D3(BJ)": {"bond_lengths_Å": {"B–H": [1.19], "B–O": [1.36], "C–O": [1.38], "C–C": [1.38, 1.48], "C–H": [1.08, 1.09]}, "further_contact_that_closes_a_ring_Å": {"B–O": 1.36}, "atoms_Å": "B 0.000 0.000 0.000; H 0.953 -0.570 -0.425; O -1.238 -0.527 -0.220; C -2.350 0.127 0.268; C -3.626 -0.548 -0.039; H -4.464 0.013 0.371; H -3.647 -1.560 0.379; H -3.769 -0.648 -1.120; C -2.170 1.299 0.967; H -3.037 1.819 1.353; C -0.920 1.831 1.189; C -0.588 3.071 1.916; H -1.492 3.553 2.283; H -0.054 3.776 1.270; H 0.068 2.865 2.769; O 0.179 1.161 0.692"}}, {"species": "H", "spin_in_ωB97M-V": "doublet"}, {"species": "BH2OH", "spin_in_ωB97M-V": "singlet", "in_PBE0-D3(BJ)": {"bond_lengths_Å": {"B–H": [1.2], "B–O": [1.35], "O–H": [0.96]}, "atoms_Å": "B 0.000 0.000 0.000; H 0.558 0.922 0.530; H -0.469 0.074 -1.097; O -0.123 -1.183 0.635; H 0.269 -1.191 1.510"}}, {"species": "CH3C(O)CHCCH2", "spin_in_ωB97M-V": "singlet", "in_PBE0-D3(BJ)": {"bond_lengths_Å": {"C–H": [1.08, 1.09], "C–C": [1.3, 1.31, 1.48, 1.5], "C–O": [1.21]}, "atoms_Å": "C 0.000 0.000 0.000; H 0.702 -0.449 0.694; H 0.006 -0.351 -1.026; C -0.824 0.923 0.386; C -1.644 1.864 0.771; H -2.629 1.617 1.155; C -1.323 3.312 0.723; C 0.025 3.719 0.200; H 0.817 3.267 0.800; H 0.158 3.363 -0.823; H 0.109 4.803 0.230; O -2.141 4.119 1.101"}}], "relaxed_again_in_plane_waves": {"method": "From the same search, relaxed in rev-vdW-DF2 with the spin held, and with vibrations by finite differences. Its entropy is harmonic, at 1 bar, with softer modes raised to 50 cm⁻¹.", "species": [{"species": "BH2OC(CH3)(CHC(CH3)(O))", "in_rev-vdW-DF2": {"spin": "singlet", "entropy_at_298_K_J_per_mol_K": 381, "wavenumbers_cm⁻¹_(imaginary_as_negative)": "67 72 147 161 203 280 389 464 472 538 639 649 726 772 788 909 925 969 972 1000 1007 1018 1045 1083 1171 1176 1313 1348 1355 1401 1419 1420 1433 1449 1531 1562 2392 2522 2958 2958 3014 3015 3061 3061 3133"}}]}, "notes_on_the_results": {"doubts": ["The total lacks BH2OC(CH3)(CHC(CH3)(O)) → CH3C(O)CHCCH2 + BH2OH, which has no rate but may be faster."]}, "run_times": ["search over shapes, conformers and spins, with the learned potential OrbMol-v2, 4 runs (5 to 17 atoms): 16 to 87 s each on 4 vCPUs (AMD EPYC, Intel Xeon).", "rev-vdW-DF2 relaxations and vibrations in plane waves, in the DFT code (17 atoms): 1,035 s on 8 vCPUs (AMD EPYC).", "single points in four functionals in plane waves, in the DFT code, 6 runs (1 to 17 atoms): 57 to 159 s each on 8 vCPUs (AMD EPYC).", "PBE0-D3(BJ) relaxations and vibrations, in the DFT code, 2 runs (16 to 17 atoms): 65 to 84 s each on 8 vCPUs (AMD EPYC).", "single points in four functionals, with PBE0's charges and bond orders, in the DFT code, 2 runs (16 to 17 atoms): 60 to 64 s each on 8 vCPUs (AMD EPYC).", "survey of the ways to fall apart, with the learned potential OrbMol-v2 (17 atoms): 59 s on 4 vCPUs (Intel Xeon).", "CCSD(T) in a triple-zeta basis, and MP2 in a quadruple-zeta one, in the DFT code, 3 runs (12 to 17 atoms): 21 to 748 s each on 16 vCPUs (AMD EPYC).", "PBE0-D3(BJ) relaxations and vibrations, in the DFT code, 3 runs (1 to 12 atoms): 3 to 27 s each on 4 vCPUs (AMD EPYC).", "single points in four functionals, with PBE0's charges and bond orders, in the DFT code, 3 runs (1 to 12 atoms): 4 to 36 s each on 4 vCPUs (AMD EPYC).", "CCSD(T) in a triple-zeta basis, and MP2 in a quadruple-zeta one, in the DFT code, 2 runs (1 to 5 atoms): 2 to 5 s each on 4 vCPUs (AMD EPYC).", "search for a saddle point, with the learned potential OrbMol-v2, 3 runs (17 atoms): 168 to 291 s each on 4 vCPUs (AMD EPYC, Intel Xeon)."]}